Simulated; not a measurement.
{"formula": "LaSc3Al8", "space_group": "R3m", "property": "optical response and colour of a metal", "method": {"name": "r²SCAN", "program": "dft", "known_error": "In our tests on 21 metals, its reflectance near 633 nm missed the measured one by 4 percentage points in the median, but by 19 to 28 in copper, TiN and AuAl₂, and in an earlier test by 38 in VN."}, "notes": ["The spectrum is that of independent particles, without local fields or spin–orbit coupling. The free electrons' damping isn't calculated, but taken as 0.1 eV. The transitions between bands are smeared by 0.1 eV, and their lifetimes, which would smooth peaks and dips, are left out.", "A reflectance is a flat surface's at normal incidence, and the colour is that of its mirror reflection in daylight. They and ε are means over polarisations. The film is free-standing and has that mean ε, and the sunlight is AM1.5G. The sphere is far smaller than the wavelength, and a value for a range is a mean over photon energy.", "r²SCAN misplaces the f levels of La, so the transitions from or to them are unreliable.", "The lowest plasmon is taken as the first energy at which ε₁ rises through zero with an ε₂ under 2, or under 5 if that zero is sharp. The strongest peak of energy loss can lie far higher. Over 8 eV ε₁ often grazes zero, so the plasmon can be many eV wide, and another zero could have counted. Its energy hasn't been tested against measurement."], "structure": {"cell": {"a": 5.44, "c": 26.954}, "sites": [["La", "3a", 0, 0, 0], ["Sc", "3a", 0, 0, 0.1265], ["Sc", "3a", 0, 0, 0.501], ["Sc", "3a", 0, 0, 0.6218], ["Al", "3a", 0, 0, 0.3119], ["Al", "3a", 0, 0, 0.8134], ["Al", "9b", 0.1655, 0.8345, 0.3999], ["Al", "9b", 0.168, 0.832, 0.8933]], "relaxed_in": "r²SCAN", "starting_structure": "a calculated one from the Alexandria database"}, "values": {"unscreened_plasma_energy_of_free_electrons_eV": 3.18, "least_unscreened_plasma_energy_over_polarisations_eV": 2.85, "polarisation_of_plasmon_and_onset": "across c", "lowest_plasmon_eV": 14.35, "interband_onset_eV": null, "reflectance_percent": {"450 nm": 55, "550 nm": 62, "633 nm": 63, "650 nm": 63}, "permittivity_at_633_nm": {"ε1": -3.5, "ε2": 32}, "interband_ε2": {"0.5 eV": 56, "0.75 eV": 36, "1 eV": 36, "1.25 eV": 35, "1.5 eV": 37, "2 eV": 31, "3 eV": 17, "5 eV": 8.9}, "plasmonic_quality_−ε1/ε2_at_633_nm": 0.11, "colour_CIELAB": {"L*": 83, "a*": 0, "b*": 6, "C*": 6}, "sunlight_absorbed_by_an_opaque_piece_percent": 39, "daylight_through_a_10_nm_film_percent": 17, "width_of_hyperbolic_range_eV": 0.0, "absorption_of_a_small_sphere_in_water_um2_per_um3": {"400 to 700 nm": 13, "700 to 1350 nm": 3.6}, "mean_interband_ε2_from_800_to_2500_nm": 38}, "ground_state": {"method": "r²SCAN", "program": "dft", "energy_above_hull_meV_per_atom": 39, "magnetic_order": "none"}, "notes_on_the_results": {"notes": ["The free electrons' plasma energy is 3.18 eV (3.3 across c and 2.8 along c). The plasmon is given for light polarised across c, where the crystal conducts best. That polarisation's ε₁ first rises through zero at 0.77 eV, but with an ε₂ of 37 that is too damped to count as a plasmon. The lowest zero that is sharp, or has little loss, is the plasmon at 14.35 eV.", "For light polarised across c, the ε₂ of the transitions between bands is already over 1 at 0.3 eV, the lowest energy that is looked at, so no onset is given. A clear window, in which it stays under 1 just above the plasmon, is looked for only where the plasmon lies under 5 eV.", "The absorption of a small sphere of it in water has no strong, clear peak between 0.5 and 5 eV, but rises to 57 μm² per μm³ by 5 eV. The sphere's plasmon needs ε₁ near −3.5 and a small ε₂.", "From 1.76 eV to 1.84 eV, ε₁ is negative for one polarisation and positive for another. But to count as hyperbolic it has to be larger in size than ε₂ in both, and no such range is 0.05 eV wide. Within that stretch it comes nearest at 1.78 eV, where ε is 0.85 + 34i across c and −0.93 + 37i along c."]}, "run_times": {"this_property": ["r²SCAN single point with independent-particle optics (12 atoms, 256 k-points, 130 bands, k·p interpolation between the k-points): 99 s on 4 vCPUs (AMD EPYC)."]}}